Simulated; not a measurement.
{"formula": "Nd3Si2O8Cl", "space_group": "C2/c", "property": "elastic stiffness", "method": {"name": "r²SCAN, from the stresses under strains of about 1% with the atoms relaxed, at 0 K", "program": "our DFT code", "known_error": "In our tests of r²SCAN on semiconductors and insulators without moments, the bulk modulus was typically 6% from the measured one (167 crystals), and the shear modulus 4%, mostly too high (57)."}, "notes": ["The constants are the independent ones, in Voigt's notation, with x along a and y in the plane of a and b.", "The first three moduli are a polycrystal's, as Hill's means of Reuss's and Voigt's bounds, and they give the sound speeds and the Debye temperature. The hydrostatic bulk modulus is a single crystal's, in the limit of zero pressure. The minimum conductivity is Cahill's estimate of what vibrations alone would carry in the same solid fully disordered, at high temperature, and isn't the crystal's.", "An elastically stable crystal can still have unstable vibrations.", "With 4f held in the core, any softening from those electrons' order or their response to a strain is left out. In our tests on 19 such crystals of trivalent lanthanides, eight of them elements, the bulk modulus was typically 4% from the measured one.", "The remaining notes are on the crystal's structure and ground state.", "Nd is calculated as trivalent, with its 4f electrons held in the core, so their moment and levels are left out. Its PAW file is pslibrary's, regenerated with an added f projector that was set by agreement with VASP.", "The gap in r²SCAN is usually too narrow, but the 4f levels that are left out, above all Pr's and Tb's, can really lie inside a wide gap, and make the real one narrower still."], "structure": {"cell": {"a": 14.138, "b": 6.423, "c": 8.778, "beta": 98.27}, "sites": [["Nd", "4e", 0, 0.0729, 0.25], ["Nd", "8f", 0.1861, 0.394, 0.672], ["Si", "8f", 0.1583, 0.0536, 0.0259], ["O", "8f", 0.0773, 0.1265, 0.5334], ["O", "8f", 0.1452, 0.2375, 0.1464], ["O", "8f", 0.1541, 0.1127, 0.8458], ["O", "8f", 0.238, 0.4416, 0.419], ["Cl", "4e", 0, 0.5234, 0.25]], "relaxed_in": "r²SCAN", "starting_structure": "a measured one from the Crystallography Open Database"}, "values": {"bulk_modulus_GPa": 118, "shear_modulus_GPa": 52.8, "young_modulus_GPa": 138, "poisson_ratio": 0.31, "elastically_stable": true, "elastic_constants_GPa": {"C11": 162, "C12": 78.7, "C13": 94.8, "C22": 199, "C23": 84.1, "C33": 209, "C44": 58.6, "C55": 55.0, "C66": 51.3, "C15": -22.1, "C25": -7.5, "C35": -8.5, "C46": -0.8}, "density_g_per_cm3": 5.49, "hydrostatic_bulk_modulus_GPa": 115, "bulk_modulus_bounds_GPa": [115, 121], "shear_modulus_bounds_GPa": [51.8, 53.8], "universal_anisotropy_index": 0.24, "bulk_over_shear_modulus": 2.23, "young_moduli_along_x_y_z_GPa": [103, 152, 144], "linear_compressibilities_along_x_y_z_per_TPa": [4.04, 2.68, 1.97], "longitudinal_sound_speed_km_per_s": 5.85, "transverse_sound_speed_km_per_s": 3.1, "mean_sound_speed_km_per_s": 3.47, "debye_temperature_K": 427, "minimum_lattice_thermal_conductivity_W_per_m_K": 1.2}, "ground_state": {"method": "r²SCAN", "program": "our DFT code", "energy_above_hull_meV_per_atom": 0, "magnetic_order_without_4f_moments": "none"}, "run_times": {"this_property": ["Our DFT code, r²SCAN relaxation in a fixed cell for the elastic constants, 9 runs (28 atoms, 50 k-points): from 22 s to 45 s (both of those: 5 steps) on 16 vCPUs, summing to 4.7 min."]}}